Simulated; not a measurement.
{"formula": "Mg3PdCu", "space_group": "Cmcm", "property": "optical response and colour of a metal", "method": {"name": "r²SCAN", "program": "dft", "known_error": "In our tests on 21 metals, its reflectance near 633 nm missed the measured one by 4 percentage points in the median, but by 19 to 28 in copper, TiN and AuAl₂, and in an earlier test by 38 in VN."}, "notes": ["The spectrum is that of independent particles, without local fields or spin–orbit coupling. The free electrons' damping isn't calculated, but taken as 0.1 eV. The transitions between bands are smeared by 0.1 eV, and their lifetimes, which would smooth peaks and dips, are left out.", "A reflectance is a flat surface's at normal incidence, and the colour is that of its mirror reflection in daylight. They and ε are means over polarisations. The film is free-standing and has that mean ε, and the sunlight is AM1.5G. The sphere is far smaller than the wavelength, and a value for a range is a mean over photon energy. The dip is the lowest clear local minimum from 390 to 750 nm, and its place is only rough.", "r²SCAN puts the filled d bands of Cu too high, so any transitions from them begin too low, in a true metal by some tenths of an eV.", "The lowest plasmon is taken as the first energy at which ε₁ rises through zero with an ε₂ under 2, or under 5 if that zero is sharp. The strongest peak of energy loss can lie far higher. Over 8 eV ε₁ often grazes zero, so the plasmon can be many eV wide, and another zero could have counted. Its energy hasn't been tested against measurement."], "structure": {"cell": {"a": 4.48, "b": 16.773, "c": 4.48}, "sites": [["Mg", "4c", 0, 0.0658, 0.25], ["Mg", "4c", 0, 0.2497, 0.25], ["Mg", "4c", 0, 0.433, 0.25], ["Pd", "4c", 0, 0.8442, 0.25], ["Cu", "4c", 0, 0.6584, 0.25]], "relaxed_in": "r²SCAN", "starting_structure": "a calculated one from the Alexandria database"}, "values": {"unscreened_plasma_energy_of_free_electrons_eV": 7.27, "least_unscreened_plasma_energy_over_polarisations_eV": 6.89, "polarisation_of_plasmon_and_onset": "none, as they are those of the mean ε", "lowest_plasmon_eV": 11.67, "interband_onset_eV": null, "reflectance_percent": {"450 nm": 66, "550 nm": 69, "633 nm": 70, "650 nm": 71}, "permittivity_at_633_nm": {"ε1": -11, "ε2": 11}, "dip_in_reflectance": {"wavelength_nm": 580, "reflectance_percent": 67}, "interband_ε2": {"0.5 eV": 81, "0.75 eV": 23, "1 eV": 8.6, "1.25 eV": 6.5, "1.5 eV": 8.7, "2 eV": 11, "3 eV": 6.7, "5 eV": 2.8}, "plasmonic_quality_−ε1/ε2_at_633_nm": 1.0, "colour_CIELAB": {"L*": 87, "a*": -3, "b*": 2, "C*": 4}, "sunlight_absorbed_by_an_opaque_piece_percent": 21, "daylight_through_a_10_nm_film_percent": 31, "width_of_hyperbolic_range_eV": 0.0, "absorption_of_a_small_sphere_in_water_um2_per_um3": {"400 to 700 nm": 22, "700 to 1350 nm": 2.7}, "mean_interband_ε2_from_800_to_2500_nm": 18}, "ground_state": {"method": "r²SCAN", "program": "dft", "energy_above_hull_meV_per_atom": 38, "magnetic_order": "none"}, "notes_on_the_results": {"notes": ["The free electrons' plasma energy is 7.27 eV (7.5 along a, 6.9 along b and 7.4 along c). With the transitions between bands, the lowest plasmon lies at 11.67 eV, where the mean ε₁ rises through zero and ε₂, with the free electrons' part, is 1.0.", "Up to 8 eV, the mean ε₂ of the transitions between bands has a local peak of 12 at 2.2 eV. It is already over 1 at 0.3 eV, the lowest energy that is looked at, so no onset is given. A clear window, in which it stays under 1 just above the plasmon, is looked for only where the plasmon lies under 5 eV.", "The absorption of a small sphere of it in water has no strong, clear peak between 0.5 and 5 eV, but rises to 178 μm² per μm³ by 5 eV. The sphere's plasmon needs ε₁ near −3.5 and a small ε₂."]}, "run_times": {"this_property": ["r²SCAN single point with independent-particle optics (10 atoms, 384 k-points, 192-point k-mesh for the optics, 131 bands, k·p interpolation between the k-points): 1.9 min on 4 vCPUs (AMD EPYC)."]}}